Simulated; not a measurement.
{"formula": "RhV2S6", "space_group": "C2/m", "property": "one free layer's structure and bands, and the energy to peel it off the crystal", "method": {"name": "r²SCAN+rVV10", "program": "dft", "known_error": "In our tests its exfoliation energies lay within the wide scatter of measurements for three crystals and 35% under the one measurement for a fourth, and of gapless layers only graphene has been compared, whose work function it put 0.3 eV too low."}, "notes": ["The layer's values leave out spin–orbit coupling.", "The shortest contact between the crystal's layers is S–S.", "The layer was relaxed with about 14 Å of vacuum between its images, keeping its symmetry, and wasn't tested for distortions or unstable vibrations. Its cell is converged to about 0.3% by its stress, with any steps made between relaxations in fixed cells.", "The space group and the ground state are the bulk crystal's, as are the sizes of the errors in the later notes, though their warnings about the method hold for the layer too."], "values": {"exfoliation_energy_meV_per_Å2": 26.0, "exfoliation_energy_meV_per_atom": 77, "layer_band_gap_eV": 0.0, "layer_states_at_fermi_level_per_eV_per_atom": 0.34, "layer_work_function_eV": 6.0, "layer_magnetic_order": "none", "layer_thickness_between_outermost_nuclei_Å": 3.51, "layer_strain_when_freed_percent": {"least": -0.4, "greatest": 0.1}, "layer_spacing_in_the_crystal_Å": 5.8, "shortest_contact_between_layers_Å": 3.33}, "structure": {"free_layer": {"layer_group_in_its_standard_setting": "c2/m11", "cell": {"a": 3.022, "b": 8.957, "gamma": 99.71}, "columns": ["element", "x", "y", "height_Å"], "atoms": [["Rh", 0.0, 0.0, 0.0], ["V", 0.35, 0.7, -0.378], ["V", 0.65, 0.3, 0.378], ["S", 0.9159, 0.8317, -1.756], ["S", 0.1077, 0.2155, -1.291], ["S", 0.7585, 0.5169, -1.197], ["S", 0.2415, 0.4831, 1.197], ["S", 0.8922, 0.7845, 1.291], ["S", 0.0842, 0.1683, 1.756]], "relaxed_in": "r²SCAN+rVV10"}, "bulk_crystal": {"cell": {"a": 11.824, "b": 3.02, "c": 9.664, "beta": 115.86}, "sites": [["Rh", "2a", 0, 0, 0], ["V", "4i", 0.3221, 0, 0.7082], ["S", "4i", 0.0106, 0, 0.2437], ["S", "4i", 0.2154, 0, 0.1305], ["S", "4i", 0.3315, 0, 0.4561]], "relaxed_in": "r²SCAN+rVV10", "starting_structure": "a calculated one from the Alexandria database"}}, "ground_state": {"method": "r²SCAN+rVV10", "program": "dft", "energy_above_hull_meV_per_atom": 147, "magnetic_order": "none"}, "run_times": {"this_property": ["r²SCAN+rVV10 single point, 15 runs (9 atoms): from 10 s (126 k-points, cell with vacuum) to 72 s (1,512 k-points) on 16 vCPUs, summing to 7.1 min.", "r²SCAN+rVV10 relaxation in a fixed cell, 5 runs (9 atoms, 126 k-points, cell with vacuum): from 11 s (4 steps) to 16 s (5 steps) on 16 vCPUs (AMD EPYC), summing to 71 s.", "r²SCAN+rVV10 single point with band energies (9 atoms, 126 k-points, bands at 164 k-points, cell with vacuum): 19 s on 16 vCPUs (Intel Xeon).", "Together these used 2.3 vCPU-hours."]}}